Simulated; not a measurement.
{"formula": "Na3PaSn2S6", "space_group": "C2/m", "property": "orbital make-up of the electronic states", "method": {"name": "r²SCAN, with Löwdin's projections of the states", "program": "our DFT code", "known_error": "In our tests on 61 crystals, our DFT code and VASP agreed within 0.05 eV on a centre and 1 point on a share nine times in ten, but another choice of orbitals often changes a share by 10 to 60% of itself, and typically moves a centre by 0.1 eV, or by 0.3 for an early metal's d and 0.7 for a metal's p."}, "notes": ["Our DFT code projects the states on free atoms' orbitals, made orthogonal by Löwdin's method, and our own script averages over energy, so counts and shares are approximate.", "A shell's centre is the mean energy of the middle 80% of its filled states, over all its element's atoms, and its marks are the means around their 10% and 90% points. Its count includes its share of the bonds, so a formally empty shell has one too.", "Energies are from the valence-band top, and states are counted down to −12 eV, or −17 for Pa 6d, Sn 5s, Sn 5p and S 3p. A shell may have gaps between its marks, so its centre is a mean and needn't be a level. Weight in a distant band can pull a mark far out, and the centre too.", "In reality the 5f states of Pa are much changed by spin–orbit coupling and by correlation, which are left out, so their figures are only a rough guide.", "The shares of the highest filled and the lowest empty state are means over any states that are degenerate with them. Those within 0.3 eV can differ, since a flatter band nearby can outweigh that state.", "The rest of the states lies in shells that aren't named, such as most elements' outer s, or in no orbital, as between the atoms. Most metals' empty p shells aren't projected on, so their neighbours' counts and shares take in part of that weight.", "The d shell of Pa is wide enough to take in part of the neighbours' states, so its weight in the filled states can be too high.", "These states are calculated without spin–orbit coupling, which would split Sn 5p.", "The remaining notes are on the crystal's structure and ground state.", "Few compounds of Pa have been made, so a missing competing phase is likelier than usual.", "The gap in r²SCAN is typically 20 to 30% too narrow, by our tests.", "With spin–orbit coupling a gap in r²SCAN is usually too narrow, so it needn't be nearer the real one than the gap without."], "structure": {"cell": {"a": 7.142, "b": 12.379, "c": 6.895, "beta": 110.37}, "sites": [["Na", "2a", 0, 0, 0], ["Na", "4g", 0, 0.3268, 0], ["Pa", "2d", 0, 0.5, 0.5], ["Sn", "4h", 0, 0.1651, 0.5], ["S", "4i", 0.2662, 0, 0.7273], ["S", "8j", 0.2324, 0.3452, 0.7313]], "relaxed_in": "r²SCAN", "starting_structure": "a calculated one from the Alexandria database"}, "values": {"filled_shells": {"Pa 6d": {"electrons_per_atom": 2.8, "centre_eV": null, "lower_mark_eV": null, "upper_mark_eV": -1.0}, "Pa 5f": {"electrons_per_atom": 1.6, "centre_eV": -1.8, "lower_mark_eV": -3.4, "upper_mark_eV": -0.3}, "Sn 5s": {"electrons_per_atom": 1.9, "centre_eV": -4.99, "lower_mark_eV": -8.4, "upper_mark_eV": -0.3}, "Sn 5p": {"electrons_per_atom": 1.6, "centre_eV": null, "lower_mark_eV": null, "upper_mark_eV": -2.4}, "S 3p": {"electrons_per_atom": 4.7, "centre_eV": -2.61, "lower_mark_eV": -4.4, "upper_mark_eV": -1.4}}, "shares_within_0.3_eV_of_the_valence_band_top_percent": {"S 3p": 49, "Sn 5s": 29, "Pa 5f": 15, "Pa 6d": 3, "Sn 5p": 1, "the rest": 3}, "shares_within_0.3_eV_of_the_conduction_band_bottom_percent": {"Pa 5f": 92, "Sn 5p": 4, "S 3p": 2, "the rest": 1}, "shares_of_the_highest_filled_state_percent": {"S 3p": 51, "Sn 5s": 28, "Pa 5f": 20, "the rest": 1}, "shares_of_the_lowest_empty_state_percent": {"Pa 5f": 94, "Sn 5p": 4, "the rest": 2}}, "ground_state": {"method": "r²SCAN", "program": "our DFT code", "energy_above_hull_meV_per_atom": 19, "magnetic_order": "none"}, "notes_on_the_results": {"notes": ["Part of Pa 6d lies far down, among the s bands, which pull its lower mark down to −12.6 eV, and can pull its centre too, which comes out at −4.93 eV, so neither is given as a value.", "Part of Sn 5p lies far down, among the s bands, which pull its lower mark down to −12.3 eV, and can pull its centre too, which comes out at −4.56 eV, so neither is given as a value."]}, "run_times": {"this_property": ["Our DFT code, r²SCAN single point with density of states (12 atoms, 100 k-points, 900-point k-mesh for the density of states): 29 s on 16 vCPUs (AMD EPYC)."]}}